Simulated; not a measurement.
{"what": "Modifying a surface, as before an etch: added Cl, on bare Au(100)", "coverage": "12 Cl atoms in the cell, which is 8.9 per nm², or 3/4 for each (1×1) cell of the unreconstructed face", "series": "The coverage changes, through 1, 4, 8, 12, 16 and 24 in the cell.", "method": "Plane-wave PAW DFT in our DFT code, with a smooth cutoff centred on 570 eV, a Γ-centred 3×3 mesh, a dipole correction, and Gaussian smearing of 0.2 eV, extrapolated to zero. Slabs and gases were relaxed in r²SCAN+rVV10. RPBE and rev-vdW-DF2 are single points on the r²SCAN+rVV10 structures and lattice, and of those only rev-vdW-DF2 has dispersion. The cell keeps the untreated lattice, so a modified layer can be strained. Energies have no zero-point, thermal or spin–orbit terms, and none is a barrier. Each slab's energy had a search for lower electronic states, spin-polarised ones included. Each gas is the lowest of a few shapes, in each functional's own lowest spin, which needn't be the measured ground state.", "starting_surface": "Au₈₀, over 134.5 Å². The slab was cut from the bulk crystal, with 5 atomic layers. The lowest 2 are held at the bulk's places. It lacks any reconstruction that needs a larger cell or another number of atoms, which the real clean face can have.", "search": "Basin hopping with short anneals, on the learned potentials PET-MAD-XS and PET-MAD-S (1.6), which have no spin, tried 19,453 structures, with the added atoms on the surface, in its bonds and beneath it. From the lowest, 400 more were tried on another learned potential. The lowest structures on like materials, at a lower coverage (repeated at other sites) and with other added elements were also tried here, first on a learned potential. The surface's own atoms could move, but none was added or lost. A structure didn't count if a molecule had come off, if two like added atoms had bonded, if one lay among the held atoms, or if it stood over 6 Å above the starting top. DFT calculated 20 of them and relaxed 16, with PET-MAD-S choosing the optimiser's steps. DFT ranked them without spin, apart from the few that had a search for lower states. The lowest in this cell needn't be the real surface's form, nor one that it can reach.", "known_errors": "This kind's check against measurements passed for structures, and missed for energies and levels. In r²SCAN+rVV10, 25 bond lengths of adatoms on metals, Si and Ge were off by a mean 1.3% (0.03 Å), and the commonest site was right in all 30 layers, though for I on Ni(100) the lowest structure was a rebuilt one, and not the measured overlayer. It overbound H, O, Cl and I on metals by a mean 12% of the bond to the free atom (0.41 eV in 14 cases, against a mark of 8%), and by 28% in the four with a halogen. On those 14, rev-vdW-DF2 erred by 12% and RPBE by 5%. They take the lowest calculated coverage, which can be below the measured one. In r²SCAN+rVV10, eight changes of a work function, ionisation energy or electron affinity were off by a mean 38% (0.51 eV, against a mark of 25%), and 11 of 12 measured signs were right. The largest error was 87% (2.6 eV), for O on diamond, where the search found a rebuilt layer that the real surface needn't have. Against nine measured enthalpies of reactions among main-group gases, the bare electronic energies were off by a mean 2% (0.16 eV) in r²SCAN+rVV10, 8% in RPBE, 5% in rev-vdW-DF2 and 2% in HSE06. Against four of tungsten's fluorides, which also lack spin–orbit coupling, r²SCAN+rVV10 overbound by a mean 7% (0.9 eV). Removal energies haven't been checked against measurements, and aren't etch rates. They can jump by several eV between coverages, with how well the hole heals. Of about 1,600 whose remaining atoms another calculation also reached, a fifth were over 10% lower with the rest in its lowest known form. RPBE's removal energies can be far below the others'. In one test each on Si, TiN and HfO₂, relaxing the slabs in RPBE at its own volume raised them by 1, 5 and 19% (up to 0.65 eV), which closed under a fifth of that difference. A second search, twice as hard and from another seed, ended over 0.05 eV a cell above or below the first in 3 of 78 plain overlayers, and in 33 of 76 rebuilt layers. Those 33 differed by a median 3% of the mean reaction energy (0.04 eV), and four by over 10%. On the same structures and one k-point, VASP differed from our DFT code by a mean 0.7% in both 173 reaction energies (0.01 eV) and 100 removal energies (0.03 eV). Lower structures can still have been missed. A rebuilt layer's shift of levels depends on the structure that its search ended in, which all the methods share. In 76 such layers a second search moved it by a mean 22% (0.24 eV) in r²SCAN+rVV10, and by up to 2 eV, with a change of sign. It moved 78 plain overlayers' shifts by a mean 4%, and seven of those by 0.05 to 0.5 eV.", "lowest_structure_in_r²SCAN+rVV10": "Back bonds broken in the cell: 7. Added atoms that lie beneath a neighbour: 1. Atoms other than H, N, O, S and halogens that lie over 1.2 Å from the starting places that they best match: 1 Au (up to 3.5 Å; 1 lifted by over 1.5 Å, and at most 3.2).", "reaction_energies_eV (negative is downhill)": [{"reaction": "1/2 Cl₂(g) → Cl(surface)", "mean_from_the_starting_surface": {"r²SCAN+rVV10": -1.17, "RPBE": -0.51, "rev-vdW-DF2": -0.96}, "methods_on_its_sign": "they agree", "mean_from_8_to_12_in_the_cell": {"r²SCAN+rVV10": -0.53, "RPBE": -0.01, "rev-vdW-DF2": -0.41}}, {"reaction": "Cl(g) → Cl(surface)", "mean_from_the_starting_surface": {"r²SCAN+rVV10": -2.48, "RPBE": -1.81, "rev-vdW-DF2": -2.38}, "methods_on_its_sign": "they agree"}, {"reaction": "HCl(g) → Cl(surface) + 1/2 H₂(g)", "mean_from_the_starting_surface": {"r²SCAN+rVV10": -0.21, "RPBE": 0.39, "rev-vdW-DF2": -0.1}, "methods_on_its_sign": "they disagree, though the two with dispersion agree"}], "taking_off_an_atom": {"about": "The energy to take one atom of the surface into the gas, alone or with ligands from within 5 Å. PET-MAD-S ranked up to 12 unlike atoms that have enough within that reach, mostly with only their own and the nearest others, and DFT relaxed what the easiest of those left behind. That had no further search, so each value is an upper bound on its reaction's energy in this cell. A lone atom was taken from a modified site. Bonds and moves are net changes, since a like atom can drop into the hole. Only these products were tried.", "from_this_surface": [{"leaves_as": "AuCl₃(g)", "its_unpaired_electrons_in_r²SCAN+rVV10": 0, "energy_eV": {"r²SCAN+rVV10": 2.1, "RPBE": 0.24, "rev-vdW-DF2": 1.78}, "methods_on_the_sign": "they agree", "bonds_cut": {"Au–Cl": 1}, "net_bonds_gained_by_the_rest": {"Au–Cl": 2, "Au–Au": -1}, "its_ligands": "It had 3 of its 3 ligands already.", "atoms_tried": 11, "largest_move_of_the_rest_Å": 1.69}, {"leaves_as": "AuCl(g)", "its_unpaired_electrons_in_r²SCAN+rVV10": 0, "energy_eV": {"r²SCAN+rVV10": 2.85, "RPBE": 0.51, "rev-vdW-DF2": 2.27}, "methods_on_the_sign": "they agree", "bonds_cut": {"Au–Au": 7, "Au–Cl": 4}, "net_bonds_gained_by_the_rest": {"Au–Cl": 1}, "its_ligands": "It had 1 of its 1 ligand, but by the net change it left 1 of those behind, and took 1 from other atoms.", "atoms_tried": 12, "largest_move_of_the_rest_Å": 3.79}], "from_the_starting_surface": [{"leaves_as": "Au(g)", "its_unpaired_electrons_in_r²SCAN+rVV10": 1, "energy_eV": {"r²SCAN+rVV10": 4.23, "RPBE": 2.85, "rev-vdW-DF2": 3.81}, "methods_on_the_sign": "they agree", "bonds_cut": {"Au–Au": 8}, "atoms_tried": 1, "largest_move_of_the_rest_Å": 0.12}]}, "the_modified_layer": {"about": "All in r²SCAN+rVV10, as means over each group. For the surface's own atoms, two numbers are the values before and after the modification. Bonds are judged by distance. A back bond joins two of the starting surface's atoms, other than H and terminal groups, and counts as broken once it's 25% longer or another atom has gone into it. ICOHP (more negative for a stronger covalent bond, and not a bond energy) and the bond order ICOBI come from our DFT code's own, still provisional projection, and compare only between bonds of the same elements. Bader's charges are left out where their basins are in doubt. Löwdin's depend on the projection, and show only trends.", "added_atoms": [{"atoms": "7 Cl, bonded to 2 Au", "height_over_those_Å": 1.89, "Bader_charge_e": -0.35, "Löwdin_charge_e": -0.38, "Cl–Au": {"length_Å": 2.454, "range_Å": [2.39, 2.52], "ICOHP_eV": -1.71, "ICOBI": 0.28}}, {"atoms": "3 Cl, bonded to 1 Au", "height_over_those_Å": 0.23, "Bader_charge_e": -0.35, "Löwdin_charge_e": -0.35, "Cl–Au": {"length_Å": 2.29, "range_Å": [2.26, 2.31], "ICOHP_eV": -2.91, "ICOBI": 0.49}}, {"atoms": "1 Cl, bonded to 2 Au, with at least one of those over 0.6 Å above it", "height_over_those_Å": 0.77, "Bader_charge_e": -0.32, "Löwdin_charge_e": -0.32, "Cl–Au": {"length_Å": 2.413, "range_Å": [2.34, 2.49], "ICOHP_eV": -1.95, "ICOBI": 0.3}}, {"atoms": "1 Cl, bonded to 3 Au", "height_over_those_Å": 0.64, "Bader_charge_e": -0.44, "Löwdin_charge_e": -0.5, "Cl–Au": {"length_Å": 2.795, "range_Å": [2.55, 2.92], "ICOHP_eV": -0.69, "ICOBI": 0.11}}], "lowest_and_highest_added_atom_over_the_starting_top_Å": [0.64, 4.17], "mean_distance_to_the_nearest_like_added_atom_Å": {"Cl": 3.44}, "the_surface's_atoms": [{"atoms": "12 Au, bonded to 1 Cl of the added atoms", "rise_Å": -0.01, "Bader_charge_e": [-0.05, 0.18], "change_of_Löwdin_charge_e": 0.24, "back_bonds_an_atom": {"before": 8.0, "kept": 8.0}, "kept_back_bonds": {"to": "Au", "length_Å": [2.891, 2.903], "ICOHP_eV": [-0.71, -0.66], "ICOBI": [0.116, 0.103]}}, {"atoms": "3 Au, bonded to 2 Cl of the added atoms", "rise_Å": 0.01, "Bader_charge_e": [-0.05, 0.24], "change_of_Löwdin_charge_e": 0.31, "back_bonds_an_atom": {"before": 8.0, "kept": 7.0, "broken": 1.0}, "kept_back_bonds": {"to": "Au", "length_Å": [2.89, 2.911], "ICOHP_eV": [-0.69, -0.67], "ICOBI": [0.112, 0.108]}}, {"atoms": "1 lifted Au, bonded to 4 Cl of the added atoms", "rise_Å": 3.23, "Bader_charge_e": [-0.04, 0.85], "change_of_Löwdin_charge_e": 0.94, "back_bonds_an_atom": {"before": 8.0, "kept": 1.0, "broken": 7.0}, "kept_back_bonds": {"to": "Au", "length_Å": [2.898, 3.519], "ICOHP_eV": [-0.83, -0.07], "ICOBI": [0.142, 0.015]}}], "broken_back_bonds_in_the_cell": 7}, "levels_eV": {"work_function_before_and_after": {"r²SCAN+rVV10": [5.12, 6.87], "RPBE": [4.85, 6.54], "rev-vdW-DF2": [5.31, 6.81]}, "its_change": {"r²SCAN+rVV10": 1.74, "RPBE": 1.69, "rev-vdW-DF2": 1.51}}, "other_structures": {"others_that_r²SCAN+rVV10_relaxed_to_within_0.01_to_0.2_eV_a_cell": 3, "some_with_other_sites_or_bonds (which needn't be the next lowest)": [{"r²SCAN+rVV10_energy_above_this_one_eV_a_cell": 0.54, "added_atoms": "8 Cl bonded to 2 Au; 4 Cl bonded to 4 Au. Broken bonds of the surface's own: 0."}]}, "structure": {"about": "Relaxed in r²SCAN+rVV10, in Cartesian Å, and without its 48 deepest atoms.", "cell": [[11.597, 0.0, 0.0], [0.0, 11.597, 0.0], [0.0, 0.0, 28.0]], "added": ["Cl 0.79 1.49 14.36", "Cl 2.86 10.77 13.33", "Cl 2.86 3.77 13.25", "Cl 5.04 1.46 12.58", "Cl 2.89 7.26 12.12", "Cl 5.95 9.73 12.06", "Cl 5.96 4.78 12.06", "Cl 8.72 7.26 12.06", "Cl 11.44 9.91 12.05", "Cl 11.43 4.60 12.05", "Cl 8.70 1.45 12.02", "Cl 1.15 1.45 10.82"], "others": ["Au 2.85 1.47 13.41", "Au 4.24 4.31 10.32", "Au 4.25 10.19 10.31", "Au 1.52 4.29 10.24", "Au 1.52 10.22 10.24", "Au 4.31 1.45 10.20", "Au 4.42 7.25 10.19", "Au 1.37 7.25 10.19", "Au 7.18 7.25 10.14", "Au 7.15 1.45 10.13", "Au 10.23 7.25 10.13", "Au 7.33 10.18 10.13", "Au 7.33 4.31 10.12", "Au 10.06 10.16 10.11", "Au 10.06 4.33 10.11", "Au 10.31 1.45 10.08", "Au 2.89 2.89 8.24", "Au 2.89 0.01 8.23", "Au 2.90 5.76 8.20", "Au 2.90 8.73 8.20", "Au 5.76 5.80 8.16", "Au 5.77 8.69 8.16", "Au 5.76 2.90 8.15", "Au 5.76 11.59 8.15", "Au 0.03 5.81 8.15", "Au 0.03 8.69 8.15", "Au 8.70 0.00 8.13", "Au 8.70 2.90 8.13", "Au 8.69 8.70 8.10", "Au 8.69 5.80 8.10", "Au 0.03 2.91 8.09", "Au 0.03 11.59 8.09"]}, "run_times": ["r²SCAN+rVV10 relaxation of the starting surface in our DFT code, with other functionals' single points (80 atoms): 1,830 s on 16 vCPUs (AMD EPYC).", "r²SCAN+rVV10 relaxations of a gas in our DFT code, with other functionals' single points, 7 runs (1 to 4 atoms): 29 to 2,242 s each on 8 vCPUs (AMD EPYC, AMD EPYC 9755).", "relaxations with the treatment undone, on the learned potential PET-MAD-S (1.6): 38 s on 32 vCPUs (AMD EPYC 9755).", "r²SCAN+rVV10 relaxations of the surfaces that products leave behind, in our DFT code, with other functionals' single points, 2 runs (79 to 88 atoms): 999 to 3,024 s each on 32 vCPUs (AMD EPYC).", "basin hopping on the learned potentials PET-MAD-XS and PET-MAD-S (1.6), 2 runs (92 atoms): 1,470 to 1,840 s each on 16 vCPUs (Intel Xeon).", "random changes to structures, with no calculation, 2 runs: 5 to 6 s each on 4 vCPUs (AMD EPYC).", "relaxations with a learned potential, and not DFT, 6 runs (92 atoms): 1 to 10 s each on one shared H100.", "r²SCAN+rVV10 relaxations of a coverage's candidates in our DFT code, with other functionals' single points (92 atoms): 8,279 s on 32 vCPUs (AMD EPYC)."]}